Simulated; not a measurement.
{"property": "adsorption energy", "adsorbate": "MeNH2", "adsorbate_name": "methylamine", "adsorbate_formula": "CH5N", "surface": "bare Mo(110)", "series": ["Adsorption of ammonia and the methylamines on bare Mo(110), changing the number of methyl groups", "Adsorption of ammonia and the primary amines, RNH2, on bare Mo(110), changing the group R", "Adsorption of MeNH2 on the close-packed faces of bare metals, changing the metal", "Adsorption of MeNH2 on the metals, nitrides and oxides that meet in selective deposition, changing the surface"], "definition": "The energy of the slab with one adsorbate, less those of the relaxed clean slab and the free adsorbate, so that a negative one means binding. It has no zero-point, thermal or spin–orbit term.", "method": "Plane-wave PAW DFT, with a dipole correction and Gaussian smearing of 0.2 eV, extrapolated to none. r²SCAN+rVV10 relaxed the slabs at a cutoff of 570 eV with a Γ-centred 3×3 mesh. rev-vdW-DF2, vdW-DF2 and RPBE each relaxed the lowest structure and its references again, with no search of its own (so a looser form may be lower in it) and with the slab scaled to its own lattice, at 510 eV (570 for vdW-DF2). The free adsorbate is in a box, at Γ with 0.01 eV of smearing. The DFT code's cutoffs are the middle of a smooth edge, and its single points have its search for lower electronic states. The slab's runs have no spin.", "slab": "The slab was cut from the bulk crystal, with 4 atomic layers. The lowest 2 are held at the bulk's places. Its cell has 64 Mo, and one adsorbate on one side, which is 0.89 per nm².", "search": "The learned potential PET-MAD with D3 and another learned potential proposed poses from 240 starts and 48 further moves. DFT took a few steps in 10 trials, and went on to relax 4. The search was for the whole molecule, and didn't look for its reactions, whose products may lie much lower. Starts were put in contact, so a barrier may lie between the gas and a structure here.", "known_errors": "Against 16 measured energies of NH₃ and small organic molecules on Cu, Ag, Au and Pt, r²SCAN+rVV10 failed our check. It missed them by 0.22 eV on average (31% of their mean), always binding too strongly, and changes between like cases by 0.22 eV (42%). The other methods' errors in the energies were 11% in rev-vdW-DF2, 34% in vdW-DF2 and 55% in RPBE (4 cases). Against the RPA on its own structures, on Cu, Ru, Mo and TiN, r²SCAN+rVV10 bound molecules more strongly by 0.42 eV on average (44%, in 38 cases), and atoms and radicals by 0.45 eV (12%, in 17). rev-vdW-DF2 did so by 21% and 13%. In 70 random cases, two searches that were at least as thorough as this one differed by over 0.05 eV in five (by up to 1.2 eV, or about 50%), and in a sixth only one of them found a minimum with the molecule whole. So a lower structure is missed in a few per cent or more. In 25 cases, 1.3 to 2 times the area moved the energy by 0.02 eV on average (1%), and 0.19 at most. On ten metallic faces two more held layers moved CO's and O's energies by 0.06 eV on average (2%), and by 0.13 at most.", "adsorption_energy_eV": {"r²SCAN+rVV10": -1.4, "rev-vdW-DF2": -1.29, "vdW-DF2": -1.01, "RPBE": -0.68}, "agreement": "The 4 functionals agree on the sign. They span 0.72 eV, or 51% of r²SCAN+rVV10's value.", "log10_of_the_desorption_rate_per_s": {"about": "Only an estimate, which takes the binding energy for the barrier. Its prefactor of 1e15 per second is assumed, and could be off by two or three powers of ten. Each 0.1 eV of error in the energy is about another, and r²SCAN+rVV10 mostly binds too strongly, so the true rate is probably higher, and may lie outside the range. A reaction may come first.", "150 °C": {"r²SCAN+rVV10": -2, "range_over_the_functionals": [-2, 7]}, "300 °C": {"r²SCAN+rVV10": 3, "range_over_the_functionals": [3, 9]}}, "in_r²SCAN+rVV10": {"geometry": {"about": "A bond here is a distance within 0.4 Å of the sum of two covalent radii, or 0.3 Å with H.", "binding": "Its N is bonded to 1 Mo of the surface.", "bonds_to_the_surface": {"adsorbate N (which had bonds to 1 C and 2 H) to surface Mo": {"ang": [2.29], "bond_index_ICOBI": [0.36]}}, "height_of_its_lowest_N_over_the_outermost_Mo_ang": 2.42, "its_most_changed_bonds_free_and_adsorbed_ang": {"C–N": [[1.462, 1.477]], "N–H": [[1.012, 1.018], [1.012, 1.017]], "C–H": [[1.098, 1.093], [1.09, 1.092], [1.09, 1.089]]}, "angles_free_and_adsorbed_deg": {"at its bonded N": [[106.2, 110.2, 110.2], [105.8, 109.8, 109.9]]}, "largest_move_in_the_slab_but_for_H_ang": {"Mo": 0.14}, "shortest_distance_to_its_periodic_images_ang": 8.07}, "parts_of_the_energy_eV": {"straining_the_slab": 0.1, "straining_the_adsorbate": 0.02, "joining_the_two_in_those_shapes": -1.52}, "rVV10's_term_within_the_whole_eV": -0.26, "bader_charges_e": {"net_on_the_adsorbate's_atoms": 0.04, "at_its_closest_bonds_before_and_after": {"adsorbate N (which had bonds to 1 C and 2 H)": [-1.03, -1.12], "surface Mo": [-0.07, 0.21]}}, "dipole_of_the_free_adsorbate_debye": 1.31, "work_function_clean_and_covered_eV": [4.74, 3.92], "d_band_centre_of_the_clean_site_from_the_fermi_level_eV": {"Mo": -0.22}, "structure": {"about": "In Å, from the slab's nearest atom, with z along the outward normal.", "cell_ang": [[10.891, 0.0, 0.0], [-3.63, 10.268, 0.0], [0.0, 0.0, 24.0]], "adsorbate": ["C -1.18 -0.39 3.07", "N -0.01 0.05 2.29", "H -1.02 -0.27 4.15", "H -2.05 0.19 2.77", "H -1.38 -1.44 2.86", "H 0.81 -0.50 2.55", "H 0.22 1.01 2.53"], "nearest_atoms_of_the_slab": ["Mo 0.00 0.00 0.00", "Mo -2.73 0.00 -0.15", "Mo -1.82 -2.58 -0.15", "Mo -0.90 2.59 -0.16", "Mo 2.73 0.02 -0.15", "Mo 0.90 -2.57 -0.16", "Mo 1.82 2.59 -0.14", "Mo -3.63 2.58 -0.13", "Mo 3.63 -2.56 -0.13", "Mo -5.45 0.01 -0.14"]}}, "as_the_other_functionals_relaxed_it": {"rev-vdW-DF2": {"lattice_longer_by_percent": 0.1, "bond_from_its_N_to_Mo_ang": 2.3}, "vdW-DF2": {"lattice_longer_by_percent": 2.7, "bond_from_its_N_to_Mo_ang": 2.39}, "RPBE": {"lattice_longer_by_percent": 1.0, "bond_from_its_N_to_Mo_ang": 2.37}}, "orbital_levels_from_the_vacuum_eV": {"about": "An empty level within 1.2 eV of the vacuum is left out.", "r²SCAN+rVV10": {"free_adsorbate": {"highest_filled": -5.67}}}, "runs_below": "They are those on the slab with its adsorbate, and any that ran out of memory. The references' had like inputs, and are left out with their warnings. The first steps were stopped after six on purpose, which the DFT code can call a failure.", "run_times": ["relaxations with a learned potential, and not DFT (71 atoms): 25 s on one shared H100.", "search for poses with the learned potential PET-MAD-S 1.6.0 and D3 (71 atoms): 570 s on 16 vCPUs (AMD EPYC).", "r²SCAN+rVV10 first steps from several poses in the DFT code, 3 runs (71 atoms): 754 to 2,936 s each on 8 vCPUs (AMD EPYC, Intel Xeon).", "r²SCAN+rVV10 relaxation, 4 runs (71 atoms): 155 to 1,704 s each on 8 vCPUs (AMD EPYC, Intel Xeon).", "run in the DFT code that needed more memory: 437 s on 8 vCPUs (AMD EPYC).", "r²SCAN+rVV10 single point (71 atoms): 724 s on 16 vCPUs (Intel Xeon).", "r²SCAN+rVV10 single point (71 atoms): 490 s on 8 vCPUs (Intel Xeon).", "rev-vdW-DF2 relaxation (71 atoms): 1,002 s on 8 vCPUs (Intel Xeon).", "rev-vdW-DF2 single point (71 atoms): 313 s on 8 vCPUs (Intel Xeon).", "vdW-DF2 relaxation (71 atoms): 837 s on 8 vCPUs (Intel Xeon).", "vdW-DF2 single point (71 atoms): 155 s on 8 vCPUs (Intel Xeon).", "RPBE relaxation (71 atoms): 1,787 s on 8 vCPUs (Intel Xeon).", "RPBE single point (71 atoms): 167 s on 8 vCPUs (Intel Xeon)."]}